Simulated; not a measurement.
{"formula": "Y2ScAl3", "space_group": "P4/mmm", "property": "electric field gradients and quadrupole couplings", "method": {"name": "r²SCAN", "program": "dft", "known_error": "In our tests on 74 crystals, 83 quadrupole couplings of various elements lay typically 10% from the measured ones, and within 25% four times in five, though small ones can be far off."}, "notes": ["The gradients are for atoms at rest. Vzz is the tensor's principal value of largest size. A coupling is the size of eQVzz/h, for the isotope's tabulated quadrupole moment Q (Stone, IAEA, INDC(NDS)-0833, 2021). A site's number counts its element's sites in the structure's order."], "caution": "Some of these results are doubtful; see the notes after them.", "values": {"sites": {"Y": {"Vzz_1e21_V_per_m2": -1.0, "asymmetry": 0.0}, "Sc": {"Vzz_1e21_V_per_m2": 0.6, "asymmetry": 0.0, "isotope": "45Sc", "quadrupole_coupling_size_MHz": 3.17, "highest_NQR_line_MHz": 0.679}, "Al1": {"Vzz_1e21_V_per_m2": -0.44, "asymmetry": 0.0, "Vzz_axis": "along c", "isotope": "27Al", "quadrupole_coupling_size_MHz": 1.57, "highest_NQR_line_MHz": 0.47}, "Al2": {"Vzz_1e21_V_per_m2": -0.02}}}, "structure": {"cell": {"a": 3.529, "c": 10.588}, "sites": [["Y", "2g", 0, 0, 0.325], ["Sc", "1a", 0, 0, 0], ["Al", "1d", 0.5, 0.5, 0.5], ["Al", "2h", 0.5, 0.5, 0.1456]], "relaxed_in": "r²SCAN", "starting_structure": "a calculated one from the Alexandria database"}, "ground_state": {"method": "r²SCAN", "program": "dft", "energy_above_hull_meV_per_atom": 41, "magnetic_order": "none"}, "notes_on_the_results": {"notes": ["At Al2, a coarser mesh of k-points changes the gradient by 33%.", "By Löwdin's projections, Al1's p orbital along the axis of Vzz holds 0.80 electrons, and the two across it 0.76 each on average; Al2's p orbital along the axis of Vzz holds 0.79 electrons, and the two across it 0.81 each on average. These counts move charge from anions to cations, so they compare only between sites with like neighbours, and to about 0.03 electron. In our tests an imbalance of under 0.2 electron followed the gradient poorly.", "At Y and Sc, a coarser mesh of k-points may change the gradient by up to a quarter, or by 0.04 × 10²¹ V/m² where it is small.", "At Al2 the asymmetry comes out as 0.00, with Vzz along c (towards a neighbouring Al), and 27Al's coupling and highest NQR line as 0.084 and 0.025 MHz. Only Vzz is given as a value, and it shows only that the gradient is near zero, since in a metal so small a one may be mostly the k-mesh's noise.", "The remaining notes are on the crystal's structure and ground state.", "The crystal lies 41 meV per atom above another structure of this formula, one from our own calculations in space group P6_3/mmc."]}, "run_times": {"this_property": ["r²SCAN single point with electric field gradients (6 atoms, 2,890 k-points): 6 s on 16 vCPUs (AMD EPYC).", "r²SCAN single point with electric field gradients (6 atoms, 1,352 k-points): 9 s on 4 vCPUs (AMD EPYC).", "r²SCAN single point (6 atoms, 726 k-points): 8 s on 4 vCPUs (AMD EPYC).", "Together these used 2.7 vCPU-minutes."]}}